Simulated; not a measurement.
{"formula": "Ti2GeSi", "space_group": "P2_1/m", "property": "core-level binding energy in X-ray photoemission", "of": {"line": "Ge 3d5/2"}, "method": {"name": "HSE06 without the valence electrons' spin–orbit coupling, with a core electron lifted to the Fermi level on one atom in a supercell of 32 atoms, and the valence electrons relaxed (ΔSCF)", "program": "dft", "known_error": "In our tests without moments, this calculation in HSE06 put 15 measured lines of elements past Ti too low by 0.4 to 2.8 eV, so only differences between one element's crystals should be set against measurements."}, "notes": ["The energies are the calculation's own, with no measured line to set their scale. In the supercell, the DFT code's search for a lower state of the electrons was off. Satellites, vibrations and surfaces are left out."], "values": {"binding_energy_from_the_fermi_level_eV": 28.82, "counted_from": "the Fermi level"}, "structure": {"cell": {"a": 5.04, "b": 3.675, "c": 6.623, "beta": 90.23}, "sites": [["Ti", "2e", 0.126, 0.25, 0.1672], ["Ti", "2e", 0.3637, 0.25, 0.6872], ["Ge", "2e", 0.8379, 0.25, 0.5505], ["Si", "2e", 0.6421, 0.25, 0.043]], "relaxed_in": "r²SCAN", "starting_structure": "an ordered model of a disordered alloy, made by putting other elements into a structure from the Materials Project or the Crystallography Open Database and relaxing it with the learned potential PET-OMat"}, "ground_state": {"method": "r²SCAN", "program": "dft", "energy_above_hull_meV_per_atom": 15, "magnetic_order": "none"}, "notes_on_the_results": {"notes": ["The same calculation in plain r²SCAN gives 29.65 eV. Part of that difference is the core's own, and alike in all of the element's crystals."]}, "run_times": {"this_property": ["HSE06 single point (8 atoms, 240 k-points): 2.9 min on 16 vCPUs (AMD EPYC).", "HSE06 ΔSCF core-level binding energy from a ground state and a spin-polarised core-hole run (32 atoms, 60 k-points): 28 min on 32 vCPUs (AMD EPYC).", "r²SCAN single point (8 atoms, 240 k-points): 10 s on 4 vCPUs (AMD EPYC).", "r²SCAN ΔSCF core-level binding energy from a ground state and a spin-polarised core-hole run (32 atoms, 60 k-points): 1.8 min on 16 vCPUs (AMD EPYC).", "Together these used 16 vCPU-hours."]}}